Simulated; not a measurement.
{"property": "hyperfine couplings of a paramagnetic defect, as ESR and ENDOR would see them", "host": "cubic BN", "formula": "BN", "defect": "a vacancy of B next to an interstitial H", "symbol": "v_B–H_i", "charge": -1, "spin_S": "1/2", "method": "Every coupling is calculated by DFT, and not measured, in the plane-wave PAW program VASP 6.6.1 (a patched build), with the tensors as in Szász, Hornos, Marsman and Gali (Phys. Rev. B 88, 075202). Each is under its method's name: the screened hybrid HSE06; DD-PBE0, an unscreened hybrid with a share of 1/ε∞ = 0.224 of exact exchange (with ε∞ from r²SCAN in our DFT code); the meta-GGA r²SCAN; or the GGA PBEsol. With less exact exchange a trapped carrier tends to spread further. The cell has 216 sites, on r²SCAN's lattice from our DFT code, with the Γ point alone, a cutoff of 400 eV and the PAW files B, H and N. The starting structure and the spin came from an earlier search over sites, shapes and spins, in r²SCAN and HSE06 in our DFT code. HSE06 relaxed it at that spin, aiming at forces under 0.05 eV/Å. Each method was then made self-consistent at that one structure and spin, from HSE06's orbitals. The contact term includes VASP's perturbative term for the core's polarisation at B and N, which VASP finds with a GGA's potential in every method. The calculation is scalar-relativistic, with no spin–orbit coupling, and so has no g shift and no orbital term. It has no vibrations either. Nuclear spins, moments and abundances are from EasySpin's table, after Stone (IAEA INDC(NDS)-0658 and 0650).", "lab_check": "For nuclei other than transition-metal guests' own, the method passed its check against 73 measured couplings of 45 centres: HSE06's median error in a coupling's size was 7%, with 65 within 30%. DD-PBE0's was 7%, r²SCAN's 10% and PBEsol's 19%. HSE06's median error in 16 measured quadrupole couplings' sizes was 8%, and 58 of 71 centres had the point group of their source's model. Signs weren't checked, and many of the measured values were read from abstracts or from others' tables. Another 8 measured centres have no finished calculation.", "known_error": "In tests in HSE06 on a few centres, the largest coupling of the atom with the most spin changed by up to 7% in a cell twice as large (5 centres, in SiC, AlN, Si₃N₄ and HfO₂), by up to 3% with a higher cutoff and finer grids (9 centres), and by under 1% when relaxed further (10). In the first two of those tests, weaker couplings changed by up to 11% and 6%. All of those were at the Γ point. For five more centres in smaller cells of InGaZnO₄, In₂O₃ and ZnO, three of them at a mean-value point, the higher cutoff and finer grids changed none by over 4%. In narrower gaps the spin reaches further, and the errors are larger: for Se⁺ in Si, in PBEsol, 512 sites on a mesh changed the nearest Si's coupling by about 20%, and a weaker one by over a factor of two. Each PAW file was tested on a few small radicals or free ions, against all-electron X2C in PySCF in the same functional, with the coupling's operator by our own code. Each isotope below has VASP's error in a for the worst test with s-like spin, and for the worst with pure p or d spin, whose a comes from polarisation alone, where there was such a test. Those errors are percentages of the all-electron HSE06 value, and a positive one lies on the side away from zero. With p or d spin, much of r²SCAN's and PBEsol's difference from HSE06 in a is this error in the core's treatment, so b and the atoms' spins compare the functionals more fairly. The field gradients weren't tested in that way. Quadrupole couplings of B, Zn, Ga, Ge and In may be somewhat off. Searching 61 defects again, with three times the random moves, found a lower state at 7 of their 183 stable charges (4%).", "definitions": "Couplings are for H = S·A·I, with the state's whole spin S, and include the sign of the isotope's magnetic moment. The isotropic part a is the contact term. The axial part b is half of the dipolar principal value of largest size, so an axial tensor has a + 2b along its axis and a − b across it. At g = 2, 28.0 MHz splits a line by 1 mT. Vzz is the electric field gradient's principal value of largest size, and η is |Vxx − Vyy|/|Vzz|. In the methods other than HSE06, b and Vzz are from the principal values whose axes lie nearest to HSE06's. An atom's spin is the net spin, in electrons, of all the space that is nearer to it than to any other atom, so a vacancy's is shared among its neighbours. The parts by angular momentum are those within its PAW sphere, which misses much of a diffuse orbital and can take in some of a neighbour's. Places are in Å from the defect's middle. They and the axes are in the Cartesian frame of the primitive cell below. A small v is a vacancy.", "structure_in_HSE06": {"in_words": "One H lies between the sites, with 1 N at 1.04 Å. A 4-fold site of B is empty, 0.63 Å from the H.", "atoms_as_element_x_y_z_spin": ["H 0.19 0.15 0.20 0.01", "N 0.77 0.81 0.76 0.00", "N -1.17 -1.10 0.77 0.07", "N 0.77 -1.10 -1.18 0.07", "N -1.20 0.85 -1.21 0.63", "B 1.63 -0.14 1.62 0.00", "B -0.19 1.66 1.62 0.00", "B 1.63 1.66 -0.19 0.00"]}, "spin_on_all_atoms_by_element": {"HSE06": {"B": -0.02, "H": 0.01, "N": 1.0}, "DD-PBE0": {"B": -0.01, "H": 0.01, "N": 1.0}, "r²SCAN": {"B": -0.02, "H": 0.01, "N": 1.01}, "PBEsol": {"B": 0.02, "H": 0.02, "N": 0.96}}, "isotopes": {"¹H": {"I": "1/2", "γ/2π_MHz/T": 42.577, "natural_abundance_percent": 99.9885, "tests_on_radicals": {"with s-like spin": {"all_electron_a_in_HSE06_MHz": 1440, "VASP's_error_percent": {"HSE06": 0, "r²SCAN": 1, "PBEsol": 0}}}}, "¹⁴N": {"I": "1", "γ/2π_MHz/T": 3.078, "Q_barn": 0.02044, "natural_abundance_percent": 99.632, "tests_on_radicals": {"with s-like spin": {"all_electron_a_in_HSE06_MHz": 127, "VASP's_error_percent": {"HSE06": 2, "r²SCAN": 13, "PBEsol": 5}}, "with pure p spin": {"all_electron_a_in_HSE06_MHz": 26.2, "VASP's_error_percent": {"HSE06": 6, "r²SCAN": 67, "PBEsol": 22}}, "VASP's_error_in_b_in_HSE06_percent": 3}}, "¹¹B": {"I": "3/2", "γ/2π_MHz/T": 13.663, "Q_barn": 0.04059, "natural_abundance_percent": 80.1, "tests_on_radicals": {"with s-like spin": {"all_electron_a_in_HSE06_MHz": 375, "VASP's_error_percent": {"HSE06": 1, "r²SCAN": 2, "PBEsol": 4}}, "with pure p spin": {"all_electron_a_in_HSE06_MHz": -22.0, "VASP's_error_percent": {"HSE06": 99, "r²SCAN": -81, "PBEsol": 5}}, "VASP's_error_in_b_in_HSE06_percent": 2}}}, "about_the_shells": "No symmetry was imposed on the runs. The approximate point group has those of the crystal's operations that keep the nearby atoms within 0.07 Å (0.2 Å in a flexible network, if its bonds match), and the main spins and their couplings within 15%, in HSE06 or on a mesh if one was run. Spins and tensors are averaged over it, since the supercell and its k-point often have less symmetry than the defect. Where they split like nuclei by more than that, the group found is too low. A shell is the nuclei of one element that lie about as far from the defect's middle and whose principal values match within about 5% of the largest, by symmetry or by chance. Its values are their mean, and its place, neighbours and axis are those of one of them. Only the defect's own atoms, those with the most spin and the most strongly coupled are given, and none that lies nearly as close to the defect's image in the next cell. The values are for one frozen structure, whose spin can be gathered on fewer atoms than ESR finds. A real centre that hops or tunnels between like distortions shows their average, and one on another of the host's sites may differ.", "approximate_point_group": "Cs", "shells": [{"nucleus": "¹H", "count": 1, "role": "the defect's own", "place_Å": "0.19 0.15 0.20", "from_the_nearest_atom_with_the_most_spin_Å": 2.09, "neighbours": "1 N at 1.04 Å", "spin_on_each_atom": {"HSE06": 0.014, "DD-PBE0": 0.014, "r²SCAN": 0.014, "PBEsol": 0.018}, "isotropic_a_MHz": {"HSE06": 1.64, "DD-PBE0": 1.54, "r²SCAN": 1.11, "PBEsol": 0.08}, "axial_b_MHz": {"HSE06": 6.55, "DD-PBE0": 6.33, "r²SCAN": 5.35, "PBEsol": 3.74}, "principal_values_in_HSE06_MHz": [14.7, -5.33, -4.49], "axis_of_b_in_HSE06": "0.66 -0.36 0.66"}, {"nucleus": "¹⁴N", "count": 1, "role": "the one with the most spin in HSE06", "place_Å": "-1.20 0.85 -1.21", "neighbours": "3 B at 1.52 to 1.53 Å", "spin_on_each_atom": {"HSE06": 0.634, "DD-PBE0": 0.621, "r²SCAN": 0.571, "PBEsol": 0.461}, "spin_in_its_sphere_in_HSE06": {"s": 0.025, "p": 0.459}, "isotropic_a_MHz": {"HSE06": 46.2, "DD-PBE0": 44.3, "r²SCAN": 56.5, "PBEsol": 28.4}, "core's_part_of_a_in_HSE06_MHz": -34.3, "axial_b_MHz": {"HSE06": 34.5, "DD-PBE0": 33.9, "r²SCAN": 31.6, "PBEsol": 25.0}, "principal_values_in_HSE06_MHz": [115, 11.7, 11.6], "axis_of_b_in_HSE06": "-0.56 0.61 -0.56", "quadrupole_coupling_eQVzz/h_MHz": {"HSE06": 2.62, "DD-PBE0": 2.51, "r²SCAN": 1.98, "PBEsol": 1.07}, "η_in_HSE06": 0.05}, {"nucleus": "¹¹B", "count": 1, "place_Å": "-2.00 -0.16 -2.01", "from_the_nearest_atom_with_the_most_spin_Å": 1.52, "neighbours": "4 N at 1.52 to 1.58 Å", "spin_on_each_atom": {"HSE06": -0.009, "DD-PBE0": -0.008, "r²SCAN": -0.01, "PBEsol": -0.003}, "spin_in_its_sphere_in_HSE06": {"s": -0.004, "p": -0.014}, "isotropic_a_MHz": {"HSE06": -19.3, "DD-PBE0": -18.6, "r²SCAN": -20.7, "PBEsol": -11.8}, "core's_part_of_a_in_HSE06_MHz": 2.22, "axial_b_MHz": {"HSE06": 2.64, "DD-PBE0": 2.58, "r²SCAN": 2.27, "PBEsol": 1.85}, "principal_values_in_HSE06_MHz": [-22.3, -21.5, -14.0], "axis_of_b_in_HSE06": "0.53 0.66 0.53", "quadrupole_coupling_eQVzz/h_MHz": {"HSE06": 0.44, "DD-PBE0": 0.44, "r²SCAN": 0.48, "PBEsol": 0.47}, "η_in_HSE06": 0.49}, {"nucleus": "¹¹B", "count": 2, "place_Å": "-2.00 1.65 -0.19", "from_the_nearest_atom_with_the_most_spin_Å": 1.53, "neighbours": "4 N at 1.53 to 1.58 Å", "spin_on_each_atom": {"HSE06": -0.005, "DD-PBE0": -0.005, "r²SCAN": -0.007, "PBEsol": 0.001}, "spin_in_its_sphere_in_HSE06": {"s": -0.004, "p": -0.012}, "isotropic_a_MHz": {"HSE06": -18.3, "DD-PBE0": -17.7, "r²SCAN": -19.9, "PBEsol": -10.9}, "core's_part_of_a_in_HSE06_MHz": 1.86, "axial_b_MHz": {"HSE06": 2.94, "DD-PBE0": 2.9, "r²SCAN": 2.59, "PBEsol": 2.17}, "principal_values_in_HSE06_MHz": [-21.6, -20.8, -12.4], "axis_of_b_in_HSE06": "-0.52 0.51 0.69", "quadrupole_coupling_eQVzz/h_MHz": {"HSE06": 0.39, "DD-PBE0": 0.39, "r²SCAN": 0.42, "PBEsol": 0.42}, "η_in_HSE06": 0.72}, {"nucleus": "¹⁴N", "count": 2, "place_Å": "-1.17 -1.10 0.77", "from_the_nearest_atom_with_the_most_spin_Å": 2.77, "neighbours": "3 B at 1.48 to 1.50 Å", "spin_on_each_atom": {"HSE06": 0.075, "DD-PBE0": 0.078, "r²SCAN": 0.091, "PBEsol": 0.112}, "spin_in_its_sphere_in_HSE06": {"s": 0.004, "p": 0.056}, "isotropic_a_MHz": {"HSE06": 9.3, "DD-PBE0": 9.26, "r²SCAN": 10.9, "PBEsol": 9.02}, "core's_part_of_a_in_HSE06_MHz": -4.08, "axial_b_MHz": {"HSE06": 4.36, "DD-PBE0": 4.52, "r²SCAN": 5.24, "PBEsol": 6.06}, "principal_values_in_HSE06_MHz": [18.0, 4.96, 4.92], "axis_of_b_in_HSE06": "0.35 0.69 -0.63", "quadrupole_coupling_eQVzz/h_MHz": {"HSE06": -2.43, "DD-PBE0": -2.41, "r²SCAN": -2.3, "PBEsol": -1.94}, "η_in_HSE06": 0.07}, {"nucleus": "¹⁴N", "count": 2, "place_Å": "-2.91 2.57 -1.10", "from_the_nearest_atom_with_the_most_spin_Å": 2.43, "neighbours": "4 B at 1.56 to 1.58 Å", "spin_on_each_atom": {"HSE06": 0.044, "DD-PBE0": 0.043, "r²SCAN": 0.044, "PBEsol": 0.04}, "spin_in_its_sphere_in_HSE06": {"s": 0.003, "p": 0.034}, "isotropic_a_MHz": {"HSE06": 7.91, "DD-PBE0": 7.73, "r²SCAN": 8.38, "PBEsol": 5.9}, "core's_part_of_a_in_HSE06_MHz": -2.57, "axial_b_MHz": {"HSE06": 2.81, "DD-PBE0": 2.8, "r²SCAN": 2.85, "PBEsol": 2.49}, "principal_values_in_HSE06_MHz": [13.5, 5.12, 5.06], "axis_of_b_in_HSE06": "-0.67 0.68 -0.31", "quadrupole_coupling_eQVzz/h_MHz": {"HSE06": 0.21, "DD-PBE0": 0.21, "r²SCAN": 0.18, "PBEsol": 0.13}, "η_in_HSE06": 0.04}, {"nucleus": "¹⁴N", "count": 1, "place_Å": "-2.91 0.76 -2.92", "from_the_nearest_atom_with_the_most_spin_Å": 2.43, "neighbours": "4 B at 1.56 to 1.58 Å", "spin_on_each_atom": {"HSE06": 0.04, "DD-PBE0": 0.04, "r²SCAN": 0.041, "PBEsol": 0.036}, "spin_in_its_sphere_in_HSE06": {"s": 0.003, "p": 0.031}, "isotropic_a_MHz": {"HSE06": 7.34, "DD-PBE0": 7.17, "r²SCAN": 7.67, "PBEsol": 5.42}, "core's_part_of_a_in_HSE06_MHz": -2.38, "axial_b_MHz": {"HSE06": 2.6, "DD-PBE0": 2.59, "r²SCAN": 2.6, "PBEsol": 2.25}, "principal_values_in_HSE06_MHz": [12.5, 4.78, 4.69], "axis_of_b_in_HSE06": "0.66 -0.34 0.66", "quadrupole_coupling_eQVzz/h_MHz": {"HSE06": 0.15, "DD-PBE0": 0.14, "r²SCAN": 0.12, "PBEsol": 0.1}, "η_in_HSE06": 0.24}, {"nucleus": "¹¹B", "count": 2, "place_Å": "-0.16 -1.93 -1.98", "from_the_nearest_atom_with_the_most_spin_Å": 3.06, "neighbours": "4 N at 1.49 to 1.60 Å", "spin_on_each_atom": {"HSE06": -0.002, "DD-PBE0": -0.002, "r²SCAN": -0.002, "PBEsol": 0.0}, "spin_in_its_sphere_in_HSE06": {"s": -0.001, "p": -0.002}, "isotropic_a_MHz": {"HSE06": -3.08, "DD-PBE0": -3.11, "r²SCAN": -4.22, "PBEsol": -3.27}, "core's_part_of_a_in_HSE06_MHz": 0.32, "axial_b_MHz": {"HSE06": 0.63, "DD-PBE0": 0.63, "r²SCAN": 0.61, "PBEsol": 0.62}, "principal_values_in_HSE06_MHz": [-4.01, -3.42, -1.82], "axis_of_b_in_HSE06": "-0.05 0.88 0.47", "quadrupole_coupling_eQVzz/h_MHz": {"HSE06": -1.1, "DD-PBE0": -1.09, "r²SCAN": -1.1, "PBEsol": -1.0}, "η_in_HSE06": 0.11}], "agreement_between_methods": {"about": "Each is against HSE06. The overlap is 1 − Σ|s − s′|/Σ(|s| + |s′|) over all atoms, and is 1 where their spins are the same. The counts and the mean are over the shells above that have a principal value of 5 MHz or more in HSE06, and the mean is of the changes' sizes, in the principal value whose axis lies nearest to that of HSE06's largest. DD-PBE0 has nearly HSE06's share of exact exchange in this host, so their agreement is little test.", "DD-PBE0": {"overlap_of_the_atoms'_spins": 0.99, "shells_with_the_same_sign_of_a": "7 of 7", "same_strongest_shell": true, "mean_change_in_the_largest_principal_value_percent": 2}, "r²SCAN": {"overlap_of_the_atoms'_spins": 0.93, "shells_with_the_same_sign_of_a": "7 of 7", "same_strongest_shell": true, "mean_change_in_the_largest_principal_value_percent": 9}, "PBEsol": {"overlap_of_the_atoms'_spins": 0.82, "shells_with_the_same_sign_of_a": "7 of 7", "same_strongest_shell": true, "mean_change_in_the_largest_principal_value_percent": 30}}, "host_crystal": {"space_group": "F-43m", "primitive_cell_Å": ["1.8049 -1.8049 0.0000", "-1.8049 0.0000 -1.8049", "1.8049 1.8049 0.0000"], "supercell_matrix": [[-3, 0, 3], [-3, 0, -3], [-3, -6, -3]], "nearest_image_Å": 10.8}, "run_times": ["a rough start in PBEsol or PBEsol+U, an HSE06 relaxation, and the couplings in HSE06 and then in the three other methods, in VASP (216 atoms): 2,957 s on 16 vCPUs (AMD EPYC)."]}